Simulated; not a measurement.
{"reaction": "AlHCl2 → AlHCl + Cl", "what": "Loss of Cl from dichlorohydridoaluminium as a radical, in the gas", "about": "Each species is calculated as one uncharged molecule in vacuum, in its lowest form found, whatever its form in a real solid, liquid or vapour. Molecules are chosen to fill series, and some have never been made.", "series": ["Loss of Cl from MHCl2 as a radical, in the gas", "Loss of X from AlHX2 as a radical, in the gas", "Loss of Cl from AlCl2Z as a radical, in the gas", "Loss of Cl from AlClₙH₃₋ₙ as a radical, in the gas"], "method": {"program": "The DFT code, in Gaussian basis sets, with all electrons and scalar relativity (X2C).", "structures": "Shapes, conformers and spins were searched with the learned potential OrbMol-v2. The lowest few of each spin were then relaxed in PBE0-D3(BJ), which also gave the harmonic vibrations. That used x2c-TZVPPall on C and H, and the energies' basis on other atoms.", "energies": "Single points on those structures, each with a search for lower electronic states, in x2c-TZVPPall (quadruple zeta from K on) with added diffuse functions, and with no counterpoise correction. Open shells are unrestricted, and so is a singlet where that lowers it. Each species has the spin that is lowest in ωB97M-V, which is the main method. ωB97M(2) is a double hybrid.", "CCSD(T)": "On restricted Hartree–Fock orbitals, in x2c-TZVPPall, plus MP2's change on going to x2c-QZVPPall with added diffuse functions. Hf to Hg instead have cc-pwCVTZ-PP and cc-pwCVQZ-PP, with core potentials. The valence is correlated, with any shells just under it, and the rest is frozen. It isn't extrapolated to a complete basis.", "thermal_terms": "An ideal gas at 1 bar, of rigid rotors with PBE0-D3(BJ)'s unscaled harmonic vibrations. The entropy of modes under about 100 cm⁻¹ is damped by Grimme's formula. Only one conformer counts, so entropies and free energies of floppy molecules are rough. All the methods share these terms, and the spin–orbit shift.", "charges_and_bond_orders": "Intrinsic charges and spin populations come from the DFT code's own form of intrinsic atomic orbitals, and bond orders are Wiberg–Mayer indices in similar orbitals.", "spin_orbit_coupling": "Only degenerate radicals' first-order lowering is counted, from their PBE0 orbitals, or for a free atom from the DFT code's built-in PBE atom."}, "check_against_measurements": "This reaction counts as unchecked, as the check had too few cases like it. On 36 measured main-group bond enthalpies (nearly all to H, halogens or alkyls, and none of them to Ga or In), ωB97M-V is off by a mean of 10 kJ/mol (3.1%), and passes the marks that were set beforehand.", "check_of_the_search": "Of 139 random reactions that were searched again, with 2.5 times the effort and other random starts, 0 of 263 species and 2 of 32 saddles came out over 4 kJ/mol lower. The largest fall in a barrier was 41 kJ/mol (13%). The reaction enthalpies moved by a mean of 0.1 kJ/mol (0.04%). That leaves out 1 whose repeat hadn't ended.", "products_less_reactants": {"enthalpy_at_298_K_kJ_per_mol": {"ωB97M-V": 499.8, "PBE0-D3(BJ)": 480.1, "r²SCAN-D4": 485.0, "ωB97M(2)": 492.8, "CCSD(T)": 490.0}, "agreement": "The 5 values agree on its sign. They span 20 kJ/mol, or 4% of ωB97M-V's.", "its_parts_kJ_per_mol": {"ωB97M-V electronic energy": 508.7, "spin–orbit shift": -3.7, "PBE0-D3(BJ) zero-point energy": -8.8, "heating to 298 K": 3.6}, "PBE0-D3(BJ)_entropy_at_298_K_J_per_mol_K": 135, "ωB97M-V_Gibbs_energy_at_1_bar_kJ_per_mol": {"298 K": 460, "500 K": 432, "700 K": 405}, "D3(BJ)_dispersion's_part_of_PBE0's_value_kJ_per_mol": 3.6}, "the_broken_bond_in_PBE0-D3(BJ)": {"ligand": "Cl", "distances_Å": {"Al–Cl": 2.081}, "bond_order": 0.97, "relaxed_force_constant_N_per_m": 269, "ligand's_intrinsic_charge_e": -0.36, "ligand's_Bader_charge_e": -0.82, "electronic_energy_to_part_the_unrelaxed_fragments_kJ_per_mol": 490, "their_relaxation_afterwards_kJ_per_mol": {"the rest": -3, "the ligand": 0}}, "ceilings_on_the_rate": {"method": "A rough ceiling, as no path was searched: the equilibrium constant, times the rate at which the two products would rejoin if every collision of hard spheres 5 Å across did so, and at most kT/h. A barrier to rejoining, a change of spin or the need to line up makes the real rate lower, perhaps by powers of ten. It's the forward rate alone, in the high-pressure limit, so a small molecule at a reactor's pressure can be far slower, and a surface far faster. The rates aren't checked against measurements, and an error of 10 kJ/mol changes one 8-fold at 300 °C. The methods share their entropies, whose error can be tenfold too, and isn't in the spread.", "200 °C": {"log10_of_the_rate_per_s": {"ωB97M-V": -38.2, "PBE0-D3(BJ)": -36.0, "r²SCAN-D4": -36.6, "ωB97M(2)": -37.4, "CCSD(T)": -37.1}, "spread_across_methods_in_powers_of_ten": 2.2, "in_ωB97M-V": {"set_by": "the products' parting", "ΔH_kJ_per_mol": 500, "log10_of_the_prefactor_of_exp(−ΔH/RT)_per_s": 17.0}}, "300 °C": {"log10_of_the_rate_per_s": {"ωB97M-V": -28.6, "PBE0-D3(BJ)": -26.8, "r²SCAN-D4": -27.3, "ωB97M(2)": -28.0, "CCSD(T)": -27.7}, "spread_across_methods_in_powers_of_ten": 1.8, "in_ωB97M-V": {"set_by": "the products' parting", "ΔH_kJ_per_mol": 500, "log10_of_the_prefactor_of_exp(−ΔH/RT)_per_s": 17.0}}, "400 °C": {"log10_of_the_rate_per_s": {"ωB97M-V": -21.9, "PBE0-D3(BJ)": -20.3, "r²SCAN-D4": -20.7, "ωB97M(2)": -21.3, "CCSD(T)": -21.1}, "spread_across_methods_in_powers_of_ten": 1.5, "in_ωB97M-V": {"set_by": "the products' parting", "ΔH_kJ_per_mol": 501, "log10_of_the_prefactor_of_exp(−ΔH/RT)_per_s": 17.0}}}, "species": [{"species": "AlHCl2", "name": "dichlorohydridoaluminium", "formula": "HAlCl2", "spin": "singlet", "starts_relaxed": {"by the learned potential": 16, "by DFT, until clearly higher": 3}, "in_PBE0-D3(BJ)": {"bonds_to_the_centre": [{"ligand": "H", "count": 1, "distances_Å": {"Al–H": 1.561}, "bond_order": 0.88, "relaxed_force_constant_N_per_m": 231, "ligand's_intrinsic_charge_e": -0.23}, {"ligand": "Cl", "count": 2, "distances_Å": {"Al–Cl": 2.081}, "bond_order": 0.97, "relaxed_force_constant_N_per_m": 269, "ligand's_intrinsic_charge_e": -0.36}], "angles_degrees": {"Cl–Al–Cl": [118], "Cl–Al–H": [121]}, "centre's_charge_e": {"intrinsic": 0.96, "Bader": 2.33}, "dipole_moment_D": 1.05, "highest_filled_level_eV": -9.34, "orbital_gap_eV": 7.85, "zero_point_energy_kJ_per_mol": 25.9, "entropy_at_298_K_J_per_mol_K": 289, "strongest_harmonic_infrared_bands_[cm⁻¹,km/mol]": [[450, 102], [481, 42], [583, 36], [655, 290], [2009, 100]], "atoms_Å": "Al 0.000 0.000 0.000; H 0.319 0.929 -1.214; Cl 1.432 -0.376 1.463; Cl -1.868 -0.896 0.199"}}, {"species": "AlHCl", "name": "chlorohydridoaluminium", "formula": "HAlCl", "spin": "doublet", "⟨S²⟩_in_ωB97M-V": 0.752, "starts_relaxed": {"by the learned potential": 8, "by DFT, until clearly higher": 3}, "in_PBE0-D3(BJ)": {"bonds_to_the_centre": [{"ligand": "H", "count": 1, "distances_Å": {"Al–H": 1.602}, "bond_order": 0.91, "relaxed_force_constant_N_per_m": 187, "ligand's_intrinsic_charge_e": -0.21}, {"ligand": "Cl", "count": 1, "distances_Å": {"Al–Cl": 2.112}, "bond_order": 1.01, "relaxed_force_constant_N_per_m": 234, "ligand's_intrinsic_charge_e": -0.38}], "angles_degrees": {"Cl–Al–H": [116]}, "centre's_charge_e": {"intrinsic": 0.58, "Bader": 1.51}, "centre's_intrinsic_spin_population": 0.81, "dipole_moment_D": 1.54, "highest_filled_level_eV": -6.11, "orbital_gap_eV": 3.4, "zero_point_energy_kJ_per_mol": 17.1, "entropy_at_298_K_J_per_mol_K": 258, "strongest_harmonic_infrared_bands_[cm⁻¹,km/mol]": [[500, 46], [557, 133], [1809, 157]], "atoms_Å": "Al 0.000 0.000 0.000; H 0.791 0.331 -1.353; Cl 0.978 -1.316 1.332"}}, {"species": "Cl", "name": "chlorine atom", "formula": "Cl", "smiles": "[Cl]", "spin": "doublet", "⟨S²⟩_in_ωB97M-V": 0.752}], "run_times": ["search over shapes, conformers and spins, with the learned potential OrbMol-v2, 2 runs (3 to 4 atoms): 8 to 21 s each on 4 vCPUs (AMD EPYC, Intel Xeon).", "PBE0-D3(BJ) relaxations and vibrations, in the DFT code, 3 runs (1 to 4 atoms): 5 to 48 s each on 4 vCPUs (AMD EPYC, Intel Xeon).", "single points in four functionals, with PBE0's charges and bond orders, in the DFT code, 3 runs (1 to 4 atoms): 7 to 25 s each on 4 vCPUs (AMD EPYC, Intel Xeon).", "CCSD(T) in a triple-zeta basis, and MP2 in a quadruple-zeta one, in the DFT code, 3 runs (1 to 4 atoms): 4 to 13 s each on 4 vCPUs (AMD EPYC).", "PBE0-D3(BJ) single points of the two unrelaxed fragments, in the DFT code (3 atoms): 5 s on 4 vCPUs (AMD EPYC)."]}